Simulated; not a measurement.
{"formula": "C14H20BClFeOSn", "space_group": "P-1", "property": "band gap", "method": {"name": "HSE06, without phonons or spin–orbit coupling, but for the values that name the coupling", "program": "dft", "known_error": "In our tests on crystals of molecules or rare-gas atoms, HSE06's gap was 2 to 4.6 eV narrower than our G₀W₀'s and 3.8 narrower than one measured band gap, though 0.3 above one edge of absorption."}, "notes": ["If this gap lies between the filled and the empty d levels of Fe, HSE06 may overstate it, since in pyrite it sets such levels over 1 eV farther apart than GW does (Zhang and Jiang, 2021, Front. Chem. 9, 747972).", "The change that spin–orbit coupling makes to the gap is from HSE06 made self-consistent with it.", "Coordinates of k are in the reciprocal axes of the conventional cell."], "structure": {"cell": {"a": 6.813, "b": 7.466, "c": 15.124, "alpha": 86.93, "beta": 83.16, "gamma": 79.94}, "sites": [["Fe", "2i", 0.0036, 0.2307, 0.1365], ["Sn", "2i", 0.1459, 0.3521, 0.3464], ["H", "2i", 0.0024, 0.8371, 0.513], ["H", "2i", 0.0689, 0.9201, 0.612], ["H", "2i", 0.0552, 0.5928, 0.1408], ["H", "2i", 0.078, 0.0853, 0.9337], ["H", "2i", 0.1098, 0.0601, 0.7552], ["H", "2i", 0.1679, 0.4158, 0.9871], ["H", "2i", 0.2041, 0.7125, 0.566], ["H", "2i", 0.2357, 0.7585, 1.0032], ["H", "2i", 0.2875, 0.7164, 0.715], ["H", "2i", 0.2921, 0.7991, 0.3879], ["H", "2i", 0.3236, 0.4607, 0.4791], ["H", "2i", 0.3445, 0.0746, 0.0271], ["H", "2i", 0.338, 0.7039, 0.2226], ["H", "2i", 0.3662, 0.5327, 0.8677], ["H", "2i", 0.3562, 0.9722, 0.4494], ["H", "2i", 0.4146, 0.2602, 0.7759], ["H", "2i", 0.478, 0.4877, 0.377], ["H", "2i", 0.4678, 0.7864, 0.125], ["H", "2i", 0.4791, 0.2682, 0.4292], ["H", "2i", 0.4547, 0.1599, 0.6236], ["B", "2i", 0.3611, 0.9932, 0.2282], ["C", "2i", 0.0578, 0.7987, 0.5772], ["C", "2i", 0.1357, 0.4549, 0.1343], ["C", "2i", 0.1445, 0.9663, 0.8964], ["C", "2i", 0.162, 0.9526, 0.8019], ["C", "2i", 0.1937, 0.3328, 0.2062], ["C", "2i", 0.1952, 0.3606, 0.0529], ["C", "2i", 0.2275, 0.7935, 0.9333], ["C", "2i", 0.2555, 0.7713, 0.7808], ["C", "2i", 0.288, 0.1801, 0.0744], ["C", "2i", 0.2899, 0.1606, 0.1691], ["C", "2i", 0.2957, 0.6733, 0.8618], ["C", "2i", 0.3864, 0.3992, 0.416], ["C", "2i", 0.3874, 0.9027, 0.3864], ["C", "2i", 0.4437, 0.7951, 0.1974], ["O", "2i", 0.3412, 0.0364, 0.3171], ["Cl", "2i", 0.0628, 0.3415, 0.6453]], "relaxed_in": "r²SCAN+rVV10", "starting_structure": "a measured one from the Crystallography Open Database"}, "values": {"band_gap_eV": 4.5, "gap_type": "indirect, but nearly direct", "valence_top_at": "zone-boundary point k = (0, 0, 0.5)", "conduction_bottom_at": "zone-boundary point k = (0.5, 0.5, 0)", "least_direct_gap_eV": 4.51, "least_direct_gap_at": "zone-boundary point k = (0.5, 0.5, 0.5)", "band_gap_with_spin_orbit_eV": 4.46, "least_direct_gap_with_spin_orbit_eV": 4.47}, "ground_state": {"method": "r²SCAN+rVV10", "program": "dft", "energy_above_hull_meV_per_atom": 173, "band_gap_eV": 2.93, "band_gap_with_spin_orbit_eV": 2.9, "magnetic_order": "none"}, "run_times": {"this_property": ["HSE06 single point with band energies, 2 runs (78 atoms): 34 s (9 k-points, bands at 5 k-points) and 48 s (12 k-points, bands at 7 k-points) on 32 vCPUs (Intel Xeon).", "HSE06+SOC single point with band energies (78 atoms, 9 k-points, bands at 5 k-points): 5.3 min on 32 vCPUs (Intel Xeon).", "Together these used 3.5 vCPU-hours."]}}